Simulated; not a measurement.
{"formula": "La2YGa2", "space_group": "P4/mbm", "property": "optical response and colour of a metal", "method": {"name": "r²SCAN", "program": "dft", "known_error": "In our tests on 21 metals, its reflectance near 633 nm missed the measured one by 4 percentage points in the median, but by 19 to 28 in copper, TiN and AuAl₂, and in an earlier test by 38 in VN."}, "notes": ["The spectrum is that of independent particles, without local fields or spin–orbit coupling. The free electrons' damping isn't calculated, but taken as 0.1 eV. The transitions between bands are smeared by 0.1 eV, and their lifetimes, which would smooth peaks and dips, are left out.", "A reflectance is a flat surface's at normal incidence, and the colour is that of its mirror reflection in daylight. They and ε are means over polarisations. The film is free-standing and has that mean ε, and the sunlight is AM1.5G. The sphere is far smaller than the wavelength, and a value for a range is a mean over photon energy. The dip is the lowest clear local minimum from 390 to 750 nm, and its place is only rough.", "r²SCAN misplaces the f levels of La, so the transitions from or to them are unreliable.", "The lowest plasmon is taken as the first energy at which ε₁ rises through zero with an ε₂ under 2, or under 5 if that zero is sharp. The strongest peak of energy loss can lie far higher. Over 8 eV ε₁ often grazes zero, so the plasmon can be many eV wide, and another zero could have counted. Its energy hasn't been tested against measurement."], "structure": {"cell": {"a": 7.858, "c": 4.65}, "sites": [["La", "4g", 0.1719, 0.6719, 0], ["Y", "2b", 0, 0, 0.5], ["Ga", "4h", 0.3813, 0.8813, 0.5]], "relaxed_in": "r²SCAN", "starting_structure": "a calculated one from the Alexandria database"}, "values": {"unscreened_plasma_energy_of_free_electrons_eV": 2.78, "least_unscreened_plasma_energy_over_polarisations_eV": 2.65, "polarisation_of_plasmon_and_onset": "along c", "lowest_plasmon_eV": 12.43, "interband_onset_eV": null, "reflectance_percent": {"450 nm": 51, "550 nm": 47, "633 nm": 49, "650 nm": 53}, "permittivity_at_633_nm": {"ε1": -2.2, "ε2": 10}, "dip_in_reflectance": {"wavelength_nm": 600, "reflectance_percent": 44}, "interband_ε2": {"0.5 eV": 31, "0.75 eV": 42, "1 eV": 43, "1.25 eV": 33, "1.5 eV": 24, "2 eV": 10, "3 eV": 8.7, "5 eV": 11}, "plasmonic_quality_−ε1/ε2_at_633_nm": 0.21, "colour_CIELAB": {"L*": 74, "a*": 0, "b*": -3, "C*": 3}, "sunlight_absorbed_by_an_opaque_piece_percent": 43, "daylight_through_a_10_nm_film_percent": 33, "width_of_hyperbolic_range_eV": 0.0, "absorption_of_a_small_sphere_in_water_um2_per_um3": {"400 to 700 nm": 22, "700 to 1350 nm": 5.7}, "mean_interband_ε2_from_800_to_2500_nm": 36}, "ground_state": {"method": "r²SCAN", "program": "dft", "energy_above_hull_meV_per_atom": 32, "magnetic_order": "none"}, "notes_on_the_results": {"notes": ["The free electrons' plasma energy is 2.78 eV (2.6 across c and 3.0 along c). The plasmon is given for light polarised along c, where the crystal conducts best. That polarisation's ε₁ first rises through zero at 0.59 eV, but with an ε₂ of 34 that is too damped to count as a plasmon. The lowest zero that is sharp, or has little loss, is the plasmon at 12.43 eV.", "Up to 8 eV, the mean ε₂ of the transitions between bands has local peaks of 43 at 0.9 eV, 14 at 2.4 eV and 11 at 5.1 eV. For light polarised along c, the ε₂ of the transitions between bands is already over 1 at 0.3 eV, the lowest energy that is looked at, so no onset is given. A clear window, in which it stays under 1 just above the plasmon, is looked for only where the plasmon lies under 5 eV.", "At 633 nm, by axis, ε is −4.4 + 10i across c and 2.3 + 11i along c. Depending on the polarisation, it reflects 54% across c and 40% along c, a contrast of 14 points.", "Between 0.5 and 5 eV, a small sphere of it in water absorbs with its most prominent peak at 4.04 eV, where its cross-section for each volume is 53 μm² per μm³ and ε is −0.48 + 5.2i for the polarisation that absorbs most. The sphere's plasmon needs ε₁ near −3.5 and a small ε₂.", "From 3.22 eV to 4.11 eV, ε₁ is negative for one polarisation and positive for another, and that is the widest of several such stretches. But to count as hyperbolic it has to be larger in size than ε₂ in both, and no such range is 0.05 eV wide. Within that stretch it comes nearest at 3.34 eV, where ε is −1.3 + 6.5i across c and 1.4 + 6.5i along c."]}, "run_times": {"this_property": ["r²SCAN single point with independent-particle optics (10 atoms, 192 k-points, 96-point k-mesh for the optics, 196 bands, k·p interpolation between the k-points): 57 s on 4 vCPUs (AMD EPYC)."]}}